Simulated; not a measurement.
{"formula": "WSi2", "space_group": "I4/mmm", "property": "Raman spectrum", "method": {"name": "harmonic modes at Γ, from force constants by perturbation theory in r²SCAN", "program": "The DFT code, with our own scripts for the modes and their symmetries", "known_error": "In our tests on 8 metals, half of 23 measured Raman lines were met within 2.1%, but three were 13 to 15% off."}, "notes": ["The lines' areas aren't calculated.", "The k-points can move a metal's low modes far: in our tests a denser mesh raised one by half in one metal, and made a large imaginary one real in another.", "The values leave out spin–orbit coupling."], "caution": "Some of these results are doubtful; see the notes after them.", "values": {"lines_allowed_by_symmetry": 2, "strongest_line_cm-1": null, "strongest_line_percent_of_area": null, "strongest_line_efficiency_1e-9_per_cm_per_sr": null, "total_efficiency_1e-9_per_cm_per_sr": null, "lines": [{"frequency_cm-1": 341, "symmetry": "Eg", "kinetic_energy_and_motion": "Si 100%"}, {"frequency_cm-1": 458, "symmetry": "A1g", "kinetic_energy_and_motion": "Si 100%"}], "optical_modes_by_where_symmetry_allows_them": {"Raman": "A1g + Eg", "infrared": "A2u + Eu"}}, "structure": {"cell": {"a": 3.212, "c": 7.803}, "sites": [["W", "2a", 0, 0, 0], ["Si", "4e", 0, 0, 0.3349]], "relaxed_in": "r²SCAN", "starting_structure": "a measured one from the Crystallography Open Database"}, "ground_state": {"method": "r²SCAN", "program": "dft", "energy_above_hull_meV_per_atom": 0, "magnetic_order": "none"}, "notes_on_the_results": {"notes": ["In r²SCAN the crystal has no gap, so any laser would be in resonance.", "A separate calculation of its harmonic spectrum, by frozen waves, found no imaginary mode at its own wavevectors.", "The remaining notes are on the crystal's structure and ground state.", "Learned potentials relaxed some other structures of this formula and put them higher, and DFT didn't calculate them, so one may still be lower."]}, "run_times": {"this_property": ["r²SCAN DFPT Γ-point phonons with their ground state (3 atoms, 4,800 k-points): 25 s on 16 vCPUs (AMD EPYC)."]}}